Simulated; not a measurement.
{"series": "Hf0.5Zr0.5O2 with 2 Ba on cation sites and 2 anion vacancies, in a cell of 32 formula units, as a (001) film", "what_changes": "the strain", "about": "These values are gathered from the members' own records, and the series may have further members that aren't given here. A pair of members is compared in the methods that have both. The methods disagree on it if two put it in opposite orders, each by more than any stated margin, and it's otherwise too close to tell if one is within that margin. Signs are counted likewise. A percentage is null where the mean size is within the margin. Agreement between methods doesn't show that they're right.", "quantities": [{"quantity": "the monoclinic (P2₁/c) phase's energy over that of the polar phase in the film's named orientation, in meV per formula unit", "methods_and_checks": ["DFT, from structures that the learned potential PET-MAD proposed. Each semilocal functional has its own relaxations, and any other method is a single point on those of r²SCAN+rVV10. A film is a bulk cell, strained from its own composition's stress-free polar phase. This phase takes its lowest orientation on that plane in r²SCAN+rVV10, while the polar one that it's set against isn't turned. The other methods mostly keep that orientation, which needn't be their lowest. The nearest checks against measurements follow, for r²SCAN+rVV10. The tetragonal phase's energy over the monoclinic's at 0 K, against the heats of that change in hot HfO2 and ZrO2: 28% too high on 2 values (mark 30%); the change is 98% off. This missed our marks. Whether the dopants with which one lab found a high remanent polarisation (Y, La, Sr, Ba, Nd, Sm and Er) favour polar over monoclinic HfO2, at 6.25%, more than those with a low one (Al, Ga, In, Mg, Co and Ni): 42 of 42 pairs go the right way. This met our marks. The order within either group wasn't tested. Which way HfO2's phases move with more Y, Sr, Ba, Mg or Ce, against experiment: 5 of 6 go the right way. This met our marks. The wrong one is Mg's."], "members": [{"member": "-2%", "r²SCAN": -20.0, "PBEsol": -20.0, "LDA": -8.8, "HSE06": -25.7}, {"member": "0%", "r²SCAN": -21.9, "PBEsol": -24.0, "LDA": -13.7, "HSE06": -28.4}, {"member": "2%", "r²SCAN": -39.5, "PBEsol": -41.1, "LDA": -29.7, "HSE06": -46.2}]}, {"quantity": "the tetragonal (P4₂/nmc) phase's energy over that of the polar phase in the film's named orientation, in meV per formula unit", "methods_and_checks": ["DFT, from structures that the learned potential PET-MAD proposed. Each semilocal functional has its own relaxations, and any other method is a single point on those of r²SCAN+rVV10. A film is a bulk cell, strained from its own composition's stress-free polar phase. This phase takes its lowest orientation on that plane in r²SCAN+rVV10, while the polar one that it's set against isn't turned. The other methods mostly keep that orientation, which needn't be their lowest. The nearest checks against measurements follow, for r²SCAN+rVV10. The tetragonal phase's energy over the monoclinic's at 0 K, against the heats of that change in hot HfO2 and ZrO2: 28% too high on 2 values (mark 30%); the change is 98% off. This missed our marks. Whether the dopants with which one lab found a high remanent polarisation (Y, La, Sr, Ba, Nd, Sm and Er) favour polar over monoclinic HfO2, at 6.25%, more than those with a low one (Al, Ga, In, Mg, Co and Ni): 42 of 42 pairs go the right way. This met our marks. The order within either group wasn't tested. Which way HfO2's phases move with more Y, Sr, Ba, Mg or Ce, against experiment: 5 of 6 go the right way. This met our marks. The wrong one is Mg's."], "members": [{"member": "-2%", "note": "Its own record lists a doubt. The cell that is listed as tetragonal is so only on average. It has distorted with the cell's own period, and only 36% of the Hf and Zr that could have eight bonds keep them. An undistorted tetragonal phase would lie higher.", "r²SCAN": 2.5, "PBEsol": -4.3, "LDA": -9.8, "HSE06": -6.0}, {"member": "0%", "note": "Its own record lists a doubt. The cell that is listed as tetragonal is so only on average. It has distorted with the cell's own period, and only 36% of the Hf and Zr that could have eight bonds keep them. An undistorted tetragonal phase would lie higher.", "r²SCAN": 13.9, "PBEsol": 8.4, "LDA": 4.1, "HSE06": 8.9}, {"member": "2%", "note": "Its own record lists a doubt. The cell that is listed as tetragonal is so only on average. It has distorted with the cell's own period, and only 27% of the Hf and Zr that could have eight bonds keep them. An undistorted tetragonal phase would lie higher.", "r²SCAN": 2.9, "PBEsol": 0.2, "LDA": -1.3, "HSE06": -0.3}]}, {"quantity": "the best-oriented polar phase's energy over that of the polar phase in the film's named orientation, in meV per formula unit", "methods_and_checks": ["DFT, from structures that the learned potential PET-MAD proposed. Each semilocal functional has its own relaxations, and any other method is a single point on those of r²SCAN+rVV10. A film is a bulk cell, strained from its own composition's stress-free polar phase. This phase takes its lowest orientation on that plane in r²SCAN+rVV10, while the polar one that it's set against isn't turned. The other methods mostly keep that orientation, which needn't be their lowest. The nearest checks against measurements follow, for r²SCAN+rVV10. The tetragonal phase's energy over the monoclinic's at 0 K, against the heats of that change in hot HfO2 and ZrO2: 28% too high on 2 values (mark 30%); the change is 98% off. This missed our marks. Whether the dopants with which one lab found a high remanent polarisation (Y, La, Sr, Ba, Nd, Sm and Er) favour polar over monoclinic HfO2, at 6.25%, more than those with a low one (Al, Ga, In, Mg, Co and Ni): 42 of 42 pairs go the right way. This met our marks. The order within either group wasn't tested. Which way HfO2's phases move with more Y, Sr, Ba, Mg or Ce, against experiment: 5 of 6 go the right way. This met our marks. The wrong one is Mg's."], "members": [{"member": "-2%", "r²SCAN+rVV10": -22.2, "r²SCAN": -21.4, "PBEsol": -21.5, "LDA": -22.6, "HSE06": -26.3}, {"member": "0%", "r²SCAN+rVV10": 0.0, "r²SCAN": 0.0, "PBEsol": 0.0, "LDA": 0.0, "HSE06": 0.0}, {"member": "2%", "r²SCAN+rVV10": -18.8, "r²SCAN": -17.5, "PBEsol": -17.6, "LDA": -18.8, "HSE06": -13.7}], "agreement": {"margin": 2.0, "all methods": {"on_each_member's_sign": {"agree": 2, "disagree": 0, "too_close_to_tell": 1}, "on_each_pair's_order": {"agree": 3, "disagree": 0}}, "r²SCAN against r²SCAN+rVV10": {"on_each_member's_sign": {"agree": 2, "disagree": 0, "too_close_to_tell": 1}, "on_each_pair's_order": {"agree": 3, "disagree": 0}, "mean_difference": 0.7, "mean_absolute_difference_as_percent_of_the_mean_size": 5.1, "mean_absolute_difference_in_changes_between_members_as_percent_of_their_mean_size": 5.9}, "PBEsol against r²SCAN+rVV10": {"on_each_member's_sign": {"agree": 2, "disagree": 0, "too_close_to_tell": 1}, "on_each_pair's_order": {"agree": 3, "disagree": 0}, "mean_difference": 0.633, "mean_absolute_difference_as_percent_of_the_mean_size": 4.6}, "LDA against r²SCAN+rVV10": {"on_each_member's_sign": {"agree": 2, "disagree": 0, "too_close_to_tell": 1}, "on_each_pair's_order": {"agree": 3, "disagree": 0}, "mean_difference": -0.133, "mean_absolute_difference_as_percent_of_the_mean_size": 1.0, "mean_absolute_difference_in_changes_between_members_as_percent_of_their_mean_size": 1.8}, "HSE06 against r²SCAN+rVV10": {"on_each_member's_sign": {"agree": 2, "disagree": 0, "too_close_to_tell": 1}, "on_each_pair's_order": {"agree": 3, "disagree": 0}, "mean_difference": 0.333, "mean_absolute_difference_as_percent_of_the_mean_size": 22.4, "mean_absolute_difference_in_changes_between_members_as_percent_of_their_mean_size": 41.4}}}, {"quantity": "the polar phase's gap, in eV", "methods_and_checks": ["DFT, from structures that the learned potential PET-MAD proposed. Each semilocal functional has its own relaxations, and any other method is a single point on those of r²SCAN+rVV10. A film is a bulk cell, strained from its own composition's stress-free polar phase. The gap counts a defect's level. The nearest checks against measurements follow. The HSE06 gap, against a film of Hf0.5Zr0.5O2: 6% too high on 1 value (mark 10%). This met our marks."], "members": [{"member": "-2%", "r²SCAN+rVV10": 4.3, "r²SCAN": 4.33, "PBEsol": 3.77, "LDA": 3.75, "HSE06": 5.39}, {"member": "0%", "r²SCAN+rVV10": 4.25, "r²SCAN": 4.27, "PBEsol": 3.72, "LDA": 3.71, "HSE06": 5.32}, {"member": "2%", "r²SCAN+rVV10": 4.11, "r²SCAN": 4.13, "PBEsol": 3.61, "LDA": 3.58, "HSE06": 5.18}], "agreement": {"margin": 0.03, "all methods": {"on_each_member's_sign": {"agree": 3, "disagree": 0}, "on_each_pair's_order": {"agree": 3, "disagree": 0}}, "r²SCAN against r²SCAN+rVV10": {"on_each_member's_sign": {"agree": 3, "disagree": 0}, "on_each_pair's_order": {"agree": 3, "disagree": 0}, "mean_difference": 0.0233, "mean_absolute_difference_as_percent_of_the_mean_size": 0.6, "mean_absolute_difference_in_changes_between_members_as_percent_of_their_mean_size": 5.3}, "PBEsol against r²SCAN+rVV10": {"on_each_member's_sign": {"agree": 3, "disagree": 0}, "on_each_pair's_order": {"agree": 3, "disagree": 0}, "mean_difference": -0.52, "mean_absolute_difference_as_percent_of_the_mean_size": 12.3}, "LDA against r²SCAN+rVV10": {"on_each_member's_sign": {"agree": 3, "disagree": 0}, "on_each_pair's_order": {"agree": 3, "disagree": 0}, "mean_difference": -0.54, "mean_absolute_difference_as_percent_of_the_mean_size": 12.8}, "HSE06 against r²SCAN+rVV10": {"on_each_member's_sign": {"agree": 3, "disagree": 0}, "on_each_pair's_order": {"agree": 3, "disagree": 0}, "mean_difference": 1.08, "mean_absolute_difference_as_percent_of_the_mean_size": 25.5}}}, {"quantity": "the barrier to uniform reversal across the cation planes, in meV per formula unit", "methods_and_checks": ["DFT, from structures that the learned potential PET-MAD proposed. Each semilocal functional has its own relaxations, and any other method is a single point on those of r²SCAN+rVV10. A film is a bulk cell, strained from its own composition's stress-free polar phase. A barrier is its top over the starting state, so it leaves out the larger climb from any lower structure on the way. Barriers have no measured values. The nearest checks against measurements follow, for r²SCAN+rVV10. The steepest slope of a uniform reversal's energy against its polarisation, on the route where it's least, against the coercive fields along c of (111) HfO2 films with Ce, Y or Zr: 7.7 times as large on 5 values (mark 50%). This missed our marks. Films switch by nuclei and moving walls."], "members": [{"member": "-2%", "r²SCAN+rVV10": 114.3, "r²SCAN": 119.6, "PBEsol": 114.6, "LDA": 118.2, "HSE06": 128.7}, {"member": "0%", "r²SCAN+rVV10": 128.0, "r²SCAN": 136.6, "PBEsol": 128.0, "LDA": 127.5, "HSE06": 149.2}, {"member": "2%", "r²SCAN+rVV10": 132.9, "r²SCAN": 148.0, "PBEsol": 131.9, "LDA": 123.8, "HSE06": 160.9}], "agreement": {"margin": 2.0, "all methods": {"on_each_member's_sign": {"agree": 3, "disagree": 0}, "on_each_pair's_order": {"agree": 2, "disagree": 1}}, "r²SCAN against r²SCAN+rVV10": {"on_each_member's_sign": {"agree": 3, "disagree": 0}, "on_each_pair's_order": {"agree": 3, "disagree": 0}, "mean_difference": 9.67, "mean_absolute_difference_in_changes_between_members_as_percent_of_their_mean_size": 52.7}, "PBEsol against r²SCAN+rVV10": {"on_each_member's_sign": {"agree": 3, "disagree": 0}, "on_each_pair's_order": {"agree": 3, "disagree": 0}, "mean_difference": -0.233, "mean_absolute_difference_as_percent_of_the_mean_size": 0.3, "mean_absolute_difference_in_changes_between_members_as_percent_of_their_mean_size": 7.0}, "LDA against r²SCAN+rVV10": {"on_each_member's_sign": {"agree": 3, "disagree": 0}, "on_each_pair's_order": {"agree": 2, "disagree": 1}, "mean_difference": -1.9, "mean_absolute_difference_as_percent_of_the_mean_size": 3.6, "mean_absolute_difference_in_changes_between_members_as_percent_of_their_mean_size": 69.9}, "HSE06 against r²SCAN+rVV10": {"on_each_member's_sign": {"agree": 3, "disagree": 0}, "on_each_pair's_order": {"agree": 3, "disagree": 0}, "mean_difference": 21.2, "mean_absolute_difference_as_percent_of_the_mean_size": 17.0, "mean_absolute_difference_in_changes_between_members_as_percent_of_their_mean_size": 73.1}}}, {"quantity": "the barrier on the lowest free path found, in meV per formula unit", "methods_and_checks": ["DFT, from structures that the learned potential PET-MAD proposed. Each semilocal functional has its own relaxations, and any other method is a single point on those of r²SCAN+rVV10. A film is a bulk cell, strained from its own composition's stress-free polar phase. A barrier is its top over the starting state, so it leaves out the larger climb from any lower structure on the way. On a free path the rows of atoms needn't reverse in step, so its barrier depends on the cell's size. The main method is r²SCAN+rVV10. The other methods have only the saddle that is highest in the main one. Barriers have no measured values. The nearest checks against measurements follow, for r²SCAN+rVV10. The steepest slope of a uniform reversal's energy against its polarisation, on the route where it's least, against the coercive fields along c of (111) HfO2 films with Ce, Y or Zr: 7.7 times as large on 5 values (mark 50%). This missed our marks. Films switch by nuclei and moving walls."], "members": [{"member": "-2%", "note": "Not every route had a reversed state to search towards. Its own record lists a doubt. In PET-MAD the free path passes through a structure 38 meV per formula unit below both polar states. The barrier that is given counts from the start, and the climb out of that structure is larger.", "r²SCAN+rVV10": 10.8, "r²SCAN": 11.8, "PBEsol": 11.3, "LDA": 11.8, "HSE06": 13.9}, {"member": "0%", "note": "Not every route had a reversed state to search towards.", "r²SCAN+rVV10": 24.1, "r²SCAN": 29.4, "PBEsol": 25.9, "LDA": 23.5, "HSE06": 33.4}, {"member": "2%", "note": "Not every route had a reversed state to search towards.", "r²SCAN+rVV10": 36.1, "r²SCAN": 29.9, "PBEsol": 29.6, "LDA": 38.2, "HSE06": 27.8}], "agreement": {"margin": 2.0, "all methods": {"on_each_member's_sign": {"agree": 3, "disagree": 0}, "on_each_pair's_order": {"agree": 2, "disagree": 1}}, "r²SCAN against r²SCAN+rVV10": {"on_each_member's_sign": {"agree": 3, "disagree": 0}, "on_each_pair's_order": {"agree": 2, "disagree": 0, "too_close_to_tell": 1}, "mean_difference": 0.0333, "mean_absolute_difference_as_percent_of_the_mean_size": 17.6, "mean_absolute_difference_in_changes_between_members_as_percent_of_their_mean_size": 45.5}, "PBEsol against r²SCAN+rVV10": {"on_each_member's_sign": {"agree": 3, "disagree": 0}, "on_each_pair's_order": {"agree": 3, "disagree": 0}, "mean_difference": -1.4, "mean_absolute_difference_as_percent_of_the_mean_size": 12.4, "mean_absolute_difference_in_changes_between_members_as_percent_of_their_mean_size": 32.8}, "LDA against r²SCAN+rVV10": {"on_each_member's_sign": {"agree": 3, "disagree": 0}, "on_each_pair's_order": {"agree": 3, "disagree": 0}, "mean_difference": 0.833, "mean_absolute_difference_as_percent_of_the_mean_size": 5.2, "mean_absolute_difference_in_changes_between_members_as_percent_of_their_mean_size": 10.7}, "HSE06 against r²SCAN+rVV10": {"on_each_member's_sign": {"agree": 3, "disagree": 0}, "on_each_pair's_order": {"agree": 2, "disagree": 1}, "mean_difference": 1.37, "mean_absolute_difference_as_percent_of_the_mean_size": 29.2, "mean_absolute_difference_in_changes_between_members_as_percent_of_their_mean_size": 69.6}}}, {"quantity": "the polarisation that reverses across the cation planes, in μC/cm²", "methods_and_checks": ["DFT, from structures that the learned potential PET-MAD proposed. Each semilocal functional has its own relaxations, and any other method is a single point on those of r²SCAN+rVV10. A film is a bulk cell, strained from its own composition's stress-free polar phase. The nearest checks against measurements follow, for r²SCAN+rVV10. The polarisation by the tetragonal route, against spontaneous ones inferred from Y-doped HfO2 films: 12% off on 3 values (mark 20%). This met our marks. That polarisation, against √3 times the remanent one of (111) HfO2 films with Ce, Y or Zr: 2.1 times as large on 5 values (mark 20%); the changes are 46% off; 2 of 2 go the right way. This missed our marks. A remanent value counts only the part of a film that is polar and switches."], "members": [{"member": "-2%", "r²SCAN+rVV10": 57.7, "r²SCAN": 59.2, "PBEsol": 58.6, "LDA": 58.9}, {"member": "0%", "r²SCAN+rVV10": 60.0, "r²SCAN": 61.8, "PBEsol": 60.6, "LDA": 60.0}, {"member": "2%", "r²SCAN+rVV10": 64.2, "r²SCAN": 67.4, "PBEsol": 64.5, "LDA": 62.2}], "agreement": {"margin": 0.3, "all methods": {"on_each_member's_sign": {"agree": 3, "disagree": 0}, "on_each_pair's_order": {"agree": 3, "disagree": 0}}, "r²SCAN against r²SCAN+rVV10": {"on_each_member's_sign": {"agree": 3, "disagree": 0}, "on_each_pair's_order": {"agree": 3, "disagree": 0}, "mean_difference": 2.17, "mean_absolute_difference_as_percent_of_the_mean_size": 3.6, "mean_absolute_difference_in_changes_between_members_as_percent_of_their_mean_size": 26.2}, "PBEsol against r²SCAN+rVV10": {"on_each_member's_sign": {"agree": 3, "disagree": 0}, "on_each_pair's_order": {"agree": 3, "disagree": 0}, "mean_difference": 0.6, "mean_absolute_difference_as_percent_of_the_mean_size": 1.0, "mean_absolute_difference_in_changes_between_members_as_percent_of_their_mean_size": 9.2}, "LDA against r²SCAN+rVV10": {"on_each_member's_sign": {"agree": 3, "disagree": 0}, "on_each_pair's_order": {"agree": 3, "disagree": 0}, "mean_difference": -0.267, "mean_absolute_difference_as_percent_of_the_mean_size": 1.8, "mean_absolute_difference_in_changes_between_members_as_percent_of_their_mean_size": 49.2}}}]}